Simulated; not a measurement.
{"formula": "Sm(IO3)3·2H2O", "space_group": "P-1", "property": "Bader charges", "method": {"name": "r²SCAN+rVV10, with Bader's analysis of the density", "program": "our DFT code", "known_error": "In our tests on ten compounds of lanthanides with 4f in the core, our DFT code's charge on the lanthanide was 0.03 to 0.08 e higher than VASP's, and no other element's differed by more."}, "notes": ["Sites are numbered by element in the order of the structure's list, and are given only where an element's atoms differ by 0.05 e or more.", "A Bader charge is not an oxidation state: in a salt it's usually smaller, and in an alloy it also counts how the atoms share the space.", "Our own script averages the atoms' charges, and gives any maximum of the density on a bond between two like atoms of a non-metal or metalloid to those atoms.", "The values leave out spin–orbit coupling.", "The remaining notes are on the crystal's structure and ground state.", "Sm is calculated as trivalent, with its 4f electrons held in the core, so their moment and levels are left out. Its PAW file is pslibrary's, regenerated with an added f projector that was set by agreement with VASP.", "Sm's empty 4f level may really lie below the conduction band, and narrow the gap.", "The gap in r²SCAN+rVV10 is usually too narrow, unless a real 4f level lies inside it.", "The ground state's values with spin–orbit coupling are our DFT code's without it, plus the changes that VASP finds in r²SCAN, since our DFT code can't add it with our PAW files that hold 4f electrons in the core."], "values": {"mean_charges_e": {"Sm": 2.34, "H": 0.63, "I": 2.72, "O": -1.18}, "charges_of_unlike_sites_e": {"I1": 2.69, "I2": 2.76, "I3": 2.7, "O1": -1.18, "O2": -1.17, "O3": -1.16, "O4": -1.18, "O5": -1.26, "O6": -1.18, "O7": -1.24, "O8": -1.19, "O9": -1.13, "O10": -1.12, "O11": -1.19}, "mean_basin_volumes_Å3": {"Sm": 14.9, "H": 1.8, "I": 16.1, "O": 15.2}}, "structure": {"cell": {"a": 7.064, "b": 7.091, "c": 10.577, "alpha": 93.65, "beta": 104.86, "gamma": 109.51}, "sites": [["Sm", "2i", 0.1215, 0.4122, 0.2905], ["H", "2i", 0.1147, 0.2571, 0.9014], ["H", "2i", 0.1928, 0.0766, 0.8949], ["H", "2i", 0.1831, 0.006, 0.3098], ["H", "2i", 0.2953, 0.0815, 0.2033], ["I", "2i", 0.2838, 0.7319, 0.035], ["I", "2i", 0.2761, 0.3551, 0.6722], ["I", "2i", 0.3097, 0.8557, 0.5708], ["O", "2i", 0.0945, 0.6346, 0.1269], ["O", "2i", 0.0916, 0.8642, 0.629], ["O", "2i", 0.1072, 0.8125, 0.9124], ["O", "2i", 0.1508, 0.7465, 0.3989], ["O", "2i", 0.2281, 0.1218, 0.2656], ["O", "2i", 0.2181, 0.558, 0.7507], ["O", "2i", 0.2359, 0.2235, 0.8953], ["O", "2i", 0.2888, 0.4696, 0.523], ["O", "2i", 0.3991, 0.1194, 0.5458], ["O", "2i", 0.4449, 0.9742, 0.1373], ["O", "2i", 0.4445, 0.5467, 0.2379]], "relaxed_in": "r²SCAN+rVV10", "starting_structure": "a calculated one from the Materials Project"}, "ground_state": {"method": "r²SCAN+rVV10", "program": "our DFT code", "energy_above_hull_meV_per_atom": 0, "magnetic_order_without_4f_moments": "none"}, "run_times": {"this_property": ["Our DFT code, r²SCAN+rVV10 single point with Bader charges (38 atoms, 90 k-points): 47 s on 16 vCPUs (AMD EPYC)."]}}